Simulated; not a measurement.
{"formula": "SbN2F5", "space_group": "Immm", "property": "infrared spectrum", "method": {"name": "r²SCAN+rVV10, from the harmonic vibrations at Γ and the Born charges, with the response to a field in r²SCAN", "program": "dft", "known_error": "In our tests of r²SCAN on 200 measured infrared and Raman lines of 41 crystals, half of the frequencies were within 1.6% and nine in ten within 7%, soft ones worst, but no intensity was compared with a measurement."}, "notes": ["By symmetry, the optical modes are 3Ag + 2B1g + B2g + 3B3g, seen in Raman spectra alone; 4B1u + 4B2u + 3B3u, seen in infrared spectra alone; and Au, seen in neither.", "Only a few kinds of bond are examined in naming a mode's motion, so it may also stretch others.", "The lines are at their harmonic, transverse frequencies. Stability away from Γ wasn't calculated. Intensities are areas, averaged over directions and for a mole of the formula as it's written. A relative one has the largest as 100, and is null where symmetry forbids the line. Brackets give the direction of the field that is absorbed. Only the main shares of the kinetic energy are given.", "The values leave out spin–orbit coupling.", "The remaining notes are on the crystal's structure and ground state.", "The gap of a halide in r²SCAN+rVV10 is typically 25 to 35% too narrow, by our tests."], "caution": "Some of these results are doubtful; see the notes after them.", "structure": {"cell": {"a": 4.052, "b": 7.412, "c": 8.667}, "sites": [["Sb", "2a", 0, 0, 0], ["N", "4h", 0, 0.0738, 0.5], ["F", "2b", 0, 0.5, 0.5], ["F", "8l", 0, 0.1759, 0.1521]], "relaxed_in": "r²SCAN+rVV10", "starting_structure": "a calculated one from the Alexandria database"}, "values": {"infrared_active_lines": 11, "strongest_line_cm-1": 499, "its_intensity_km_per_mol": 352, "total_intensity_km_per_mol": 1184, "highest_polar_longitudinal_frequency_cm-1": 739, "lines": [{"frequency_cm-1": 56, "symmetry": "B3g", "relative_intensity": null, "raman_active": true, "kinetic_energy": "F 96%"}, {"frequency_cm-1": 87, "symmetry": "B3u (∥ a)", "relative_intensity": 4, "raman_active": false, "kinetic_energy": "N 84%", "motion": "shifts N₂ groups"}, {"frequency_cm-1": 92, "symmetry": "B2u (∥ b)", "relative_intensity": 0, "raman_active": false, "kinetic_energy": "N 87%", "motion": "shifts N₂ groups"}, {"frequency_cm-1": 96, "symmetry": "B1u (∥ c)", "relative_intensity": 0, "raman_active": false, "kinetic_energy": "N 87%", "motion": "shifts N₂ groups"}, {"frequency_cm-1": 104, "symmetry": "B1g", "relative_intensity": null, "raman_active": true, "kinetic_energy": "N 83%, F 17%", "motion": "turns N₂ groups"}, {"frequency_cm-1": 116, "symmetry": "Au", "relative_intensity": null, "raman_active": false, "kinetic_energy": "F 100%"}, {"frequency_cm-1": 139, "symmetry": "B3g", "relative_intensity": null, "raman_active": true, "kinetic_energy": "N 96%", "motion": "turns N₂ groups"}, {"frequency_cm-1": 174, "symmetry": "B3u (∥ a)", "relative_intensity": 81, "raman_active": false, "kinetic_energy": "F 64%, Sb 32%"}, {"frequency_cm-1": 178, "symmetry": "B2g", "relative_intensity": null, "raman_active": true, "kinetic_energy": "F 100%"}, {"frequency_cm-1": 181, "symmetry": "B1u (∥ c)", "relative_intensity": 0, "raman_active": false, "kinetic_energy": "F 97%"}, {"frequency_cm-1": 185, "symmetry": "B1g", "relative_intensity": null, "raman_active": true, "kinetic_energy": "F 83%, N 17%"}, {"frequency_cm-1": 190, "symmetry": "B2u (∥ b)", "relative_intensity": 0, "raman_active": false, "kinetic_energy": "F 99%"}, {"frequency_cm-1": 261, "symmetry": "B2u (∥ b)", "relative_intensity": 23, "raman_active": false, "kinetic_energy": "F 80%, Sb 19%"}, {"frequency_cm-1": 268, "symmetry": "B1u (∥ c)", "relative_intensity": 19, "raman_active": false, "kinetic_energy": "F 80%, Sb 20%"}, {"frequency_cm-1": 293, "symmetry": "Ag", "relative_intensity": null, "raman_active": true, "kinetic_energy": "F 100%"}, {"frequency_cm-1": 499, "symmetry": "B3u (∥ a)", "relative_intensity": 100, "raman_active": false, "kinetic_energy": "F 97%", "motion": "stretches Sb–F"}, {"frequency_cm-1": 638, "symmetry": "B3g", "relative_intensity": null, "raman_active": true, "kinetic_energy": "F 100%", "motion": "stretches Sb–F"}, {"frequency_cm-1": 669, "symmetry": "Ag", "relative_intensity": null, "raman_active": true, "kinetic_energy": "F 100%", "motion": "stretches Sb–F"}, {"frequency_cm-1": 710, "symmetry": "B2u (∥ b)", "relative_intensity": 56, "raman_active": false, "kinetic_energy": "F 77%, Sb 23%", "motion": "stretches Sb–F"}, {"frequency_cm-1": 712, "symmetry": "B1u (∥ c)", "relative_intensity": 52, "raman_active": false, "kinetic_energy": "F 77%, Sb 23%", "motion": "stretches Sb–F"}, {"frequency_cm-1": 2414, "symmetry": "Ag", "relative_intensity": null, "raman_active": true, "kinetic_energy": "N 100%", "motion": "stretches N–N"}]}, "ground_state": {"method": "r²SCAN+rVV10", "program": "dft", "energy_above_hull_meV_per_atom": 21, "magnetic_order": "none"}, "notes_on_the_results": {"notes": ["The second strongest line, at 174 cm⁻¹, is 81% as strong as the strongest, so a small error could make them change places.", "The Born charges, as means over directions and each element's atoms, are 4.18 for Sb, 0.01 for N and −0.84 for F. A line's dipole needn't follow from the mean Born charges, since their principal values run from 3.57 to 5.11 for Sb and from −2.67 to −0.48 for F.", "The remaining notes are on the crystal's structure and ground state.", "The crystal's relaxation began in space group C2/m with 8 atoms in the primitive cell, and ended within 0.03 Å of the higher symmetry of space group Immm.", "Learned potentials relaxed some other structures of this formula and put them higher, and DFT didn't calculate them, so one may still be lower."]}, "run_times": {"this_property": ["r²SCAN+rVV10 finite-difference Γ-point phonons with their ground state (8 atoms, 81 k-points): 19 s on 16 vCPUs (AMD EPYC).", "r²SCAN DFPT permittivity and Born charges with their ground state (8 atoms, 81 k-points, further k-points of its own for the field's response): 11 s on 4 vCPUs (AMD EPYC).", "Together these used 5.8 vCPU-minutes."]}}